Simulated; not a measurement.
{"formula": "HfTaCAs", "space_group": "P6_3mc", "property": "orbital make-up of the electronic states", "method": {"name": "r²SCAN, with Löwdin's projections of the states", "program": "our DFT code", "known_error": "In our tests on 61 crystals, our DFT code and VASP agreed within 0.05 eV on a centre and 1 point on a share nine times in ten, but another choice of orbitals often changes a share by 10 to 60% of itself, and typically moves a centre by 0.1 eV, or by 0.3 for an early metal's d and 0.7 for a metal's p."}, "notes": ["Our DFT code projects the states on free atoms' orbitals, made orthogonal by Löwdin's method, and our own script averages over energy, so counts and shares are approximate.", "A shell's centre is the mean energy of the middle 80% of its filled states, over all its element's atoms, and its marks are the means around their 10% and 90% points. Its count includes its share of the bonds, so a formally empty shell has one too.", "Energies are from the Fermi level, and states are counted down to −17 eV. A shell may have gaps between its marks, so its centre is a mean and needn't be a level. Weight in a distant band can pull a mark far out, and the centre too.", "Densities of states are of both spins, and are converged to about 5%, except beside narrow peaks and in dips. Those at the Fermi level are averaged over about 0.1 eV, so beside a steep edge they take in its tail.", "The rest of the states lies in shells that aren't named, such as most elements' outer s, or in no orbital, as between the atoms. Most metals' empty p shells aren't projected on, so their neighbours' counts and shares take in part of that weight.", "These states are calculated without spin–orbit coupling, which would split Hf 5d and Ta 5d."], "values": {"filled_shells": {"Hf 5d": {"electrons_per_atom": 3.0, "centre_eV": null, "lower_mark_eV": null, "upper_mark_eV": -0.8}, "Ta 5d": {"electrons_per_atom": 3.9, "centre_eV": -3.66, "lower_mark_eV": null, "upper_mark_eV": -0.8}, "C 2p": {"electrons_per_atom": 3.3, "centre_eV": -4.33, "lower_mark_eV": -6.3, "upper_mark_eV": -2.7}, "As 4s": {"electrons_per_atom": 1.5, "centre_eV": -11.79, "lower_mark_eV": -13.1, "upper_mark_eV": -8.6}, "As 4p": {"electrons_per_atom": 3.7, "centre_eV": -3.8, "lower_mark_eV": -6.3, "upper_mark_eV": -1.3}}, "states_at_the_fermi_level_per_eV_per_atom": 0.16, "mean_states_per_eV_per_atom_in_ranges_from_the_fermi_level": {"−1.5 to 0 eV": 0.37, "−0.3 to 0 eV": 0.17, "0 to 0.3 eV": 0.15, "0 to 1.5 eV": 0.28}, "shares_at_the_fermi_level_percent": {"Ta 5d": 51, "Hf 5d": 32, "As 4p": 7, "C 2p": 5, "As 4s": 1, "the rest": 3}, "states_at_the_fermi_level_per_eV_per_atom_of_its_element": {"Hf 5d": 0.2, "Ta 5d": 0.32, "C 2p": 0.032, "As 4s": 0.008, "As 4p": 0.044}}, "structure": {"cell": {"a": 3.365, "c": 12.13}, "sites": [["Hf", "2b", "1/3", "2/3", 0], ["Ta", "2b", "1/3", "2/3", 0.3057], ["C", "2a", 0, 0, 0.3995], ["As", "2b", "1/3", "2/3", 0.659]], "relaxed_in": "r²SCAN", "starting_structure": "a calculated one from the Open Quantum Materials Database"}, "ground_state": {"method": "r²SCAN", "program": "our DFT code", "energy_above_hull_meV_per_atom": 0, "magnetic_order": "none"}, "notes_on_the_results": {"notes": ["Part of Hf 5d lies far down, among the s bands, which pull its lower mark down to −10.1 eV, and can pull its centre too, which comes out at −3.79 eV, so neither is given as a value.", "Part of Ta 5d lies far down, among the s bands, which pull its lower mark down to −9.2 eV, so that isn't given as a value.", "Within 1.5 eV of the Fermi level the density of states, per eV and atom and averaged over about 0.1 eV, is highest (0.69) at −0.90 eV. It stays above half of that from −1.43 to −0.63 eV. Within 1.5 eV of the Fermi level it is lowest (0.13) at +0.05 eV.", "The remaining notes are on the crystal's structure and ground state.", "Spin–orbit coupling takes the ground state's density of states at the Fermi level from 0.16 to 0.12 per eV per atom."]}, "run_times": {"this_property": ["Our DFT code, r²SCAN single point with density of states (8 atoms, 432 k-points, 2,904-point k-mesh for the density of states): 69 s on 4 vCPUs (AMD EPYC)."]}}